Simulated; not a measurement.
{"formula": "FePd5Au6", "space_group": "Immm", "property": "relaxed structure and formation energy", "method": {"name": "r²SCAN", "program": "our DFT code", "known_error": "On magnetic metals in our tests, it missed measured formation enthalpies by 0.08 eV per atom and volumes by 2% on average. Its competing phases and elements may have used any of our builds. Put on one zero, their energies agreed within 0.13 meV per atom in nine of ten, but about one magnetic run in fifty ended in another state."}, "notes": ["A learned potential took the relaxation's first steps, and DFT finished it. No distortion of lower symmetry was looked for, except any that an order of spins or orbitals brings, so the crystal may be unstable against one.", "The values with spin–orbit coupling rest on a further run, with no atom moved and the spins started along c. All the others leave it out. In our tests on six compounds, our DFT code and VASP differed by 0.01 eV per atom on average in the coupling's effect on the formation energy.", "The hull is built from a list of measured and predicted phases of these elements, in the same method. Most of those were relaxed by a learned potential and then loosely by DFT, which in a few left the potential's cell as it was.", "In our tests the cohesive energies of 22 transition metals missed by 0.4 eV per atom on average, and a compound carries its elements' errors in proportion.", "The states at the Fermi level are averaged over about 0.1 eV.", "A label such as Pd1 counts that element's sites, in the structure's order.", "The formation energy is relative to ferromagnetic bcc Fe, fcc Pd (ferromagnetic in r²SCAN, unlike the real metal; the moments lower that metal by about 10 meV per Pd atom) and fcc Au.", "Our list of phases has no other structure of this formula, so none was compared.", "r²SCAN puts the magnetic metals Cr, Fe and Co too low in energy beside many of their compounds, so one that has been made can seem unstable, most of all where that element is among its competing phases. In our tests, the formation energies of CoSb, Co₂P, Zr₂Co, HfCo₂, FeGe, FeSi and Cr₃Si lay about 0.1 to 0.2 eV per atom above measured ones, but those of Pt's alloys with Cr or Fe (CrPt₃, FePt, FePt₃ and Fe₃Pt) lay about as far below.", "r²SCAN can give a metal moments that are too large, or that the real one lacks, and can choose the wrong order."], "values": {"formation_energy_eV_per_atom": -0.09, "energy_above_hull_meV_per_atom": 36, "cohesive_energy_eV_per_atom": 3.9, "band_gap_eV": 0.0, "states_at_fermi_level_per_eV_per_atom": 0.5, "unenhanced_sommerfeld_coefficient_mJ_per_K2_per_mol_of_atoms": 1.18, "density_g_per_cm3": 15.29, "volume_Å3_per_atom": 16.02, "magnetic_order": "ferromagnetic", "kind_of_order_is_decided_in_this_method": true, "net_moment_μB_per_formula_unit": 4.15, "formation_energy_with_spin_orbit_eV_per_atom": -0.102, "band_gap_with_spin_orbit_eV": 0.0, "states_at_fermi_level_with_spin_orbit_per_eV_per_atom": 0.51, "dimensions_of_bonding": 3, "is_polar": false, "nearest_neighbours_Å": {"Fe–Pd": 2.73, "Pd–Au": 2.77}, "neighbours": {"Fe": "4 Pd at 2.73 Å and 8 Au (4 at 2.84 and 4 at 2.86 Å) [cuboctahedron]", "Pd1": "8 Au (4 at 2.81 and 4 at 2.83 Å) and 4 Pd at 2.85 Å [cuboctahedron]", "Pd2": "8 Au (2 at 2.81, 4 at 2.83 and 2 at 2.84 Å) and 4 Pd (2 at 2.85 and 2 at 2.89 Å) [cuboctahedron]", "Pd3": "2 Fe at 2.73 Å, 8 Au (2 at 2.77, 4 at 2.84 and 2 at 2.93 Å) and 2 Pd at 2.89 Å [cuboctahedron]", "Au1": "6 Pd (2 at 2.77, 2 at 2.81 and 2 at 2.84 Å), 4 Au at 2.82 Å and 2 Fe at 2.86 Å [cuboctahedron]", "Au2": "7 Pd at 2.81 to 2.93 Å, 4 Au (2 at 2.82 and 2 at 2.83 Å) and 1 Fe at 2.84 Å [cuboctahedron]"}, "shortest_distances_of_other_pairs_Å": {"Fe–Fe": 3.98}, "lowest_mixture_of_other_formulas": [{"formula": "Pd4Au7", "space_group": "P-1", "share_of_atoms": 0.611, "formation_energy_eV_per_atom": -0.107, "structure_is_by_analogy": true}, {"formula": "FePd2Au", "space_group": "P4/mmm", "share_of_atoms": 0.278, "formation_energy_eV_per_atom": -0.16, "structure_is_from": "OQMD"}, {"formula": "FePd4Au3", "space_group": "P4/mmm", "share_of_atoms": 0.111, "formation_energy_eV_per_atom": -0.139, "structure_is_by_analogy": true}], "energy_above_that_mixture_meV_per_atom": 36}, "structure": {"cell": {"a": 3.984, "b": 8.056, "c": 11.978}, "sites": [["Fe", "2a", 0, 0, 0], ["Pd", "2d", 0.5, 0, 0.5], ["Pd", "4i", 0, 0, 0.33], ["Pd", "4j", 0.5, 0, 0.1557], ["Au", "4h", 0, 0.246, 0.5], ["Au", "8l", 0, 0.2505, 0.1663]], "relaxed_in": "r²SCAN", "before_relaxation": {"source": "a calculated one from the Alexandria database", "space_group": "Immm", "cell": {"a": 4.042, "b": 8.073, "c": 12.112}, "sites": [["Fe", "2a", 0, 0, 0], ["Pd", "2d", 0.5, 0, 0.5], ["Pd", "4i", 0, 0, 0.3315], ["Pd", "4j", 0.5, 0, 0.158], ["Au", "4h", 0, 0.2485, 0.5], ["Au", "8l", 0, 0.2493, 0.166]]}}, "run_times": {"relaxation_and_ground_state": ["The learned potential PET-OMat, first guess at the structure, which DFT may not use (12 atoms): 13 s on 4 vCPUs (AMD EPYC).", "Our DFT code, r²SCAN single point, 2 runs (12 atoms): 18 s (48 k-points, spin-polarised) and 30 s (288 k-points, light settings) on 4 vCPUs.", "Our DFT code, r²SCAN single point, 10 runs (spin-polarised): from 10 s (12 atoms, 288 k-points, light settings) to 7.2 min (48 atoms, 160 k-points) on 16 vCPUs, summing to 16 min.", "Our DFT code, r²SCAN relaxation, 4 runs (spin-polarised): from 25 s (12 atoms, 225 k-points, 5 steps) to 22 min (48 atoms, 160 k-points, 8 steps) on 16 vCPUs (Intel Xeon), summing to 26 min.", "Our DFT code, r²SCAN single point with band energies (12 atoms, 640 k-points, bands at 193 k-points, spin-polarised): 39 s on 16 vCPUs (AMD EPYC).", "Our DFT code, r²SCAN single point with density of states (12 atoms, 128 k-points, 1,024-point k-mesh for the density of states, spin-polarised): 22 s on 16 vCPUs (AMD EPYC).", "Our DFT code, r²SCAN+SOC single point with density of states (12 atoms, 128 k-points, 1,024-point k-mesh for the density of states): 2.3 min on 16 vCPUs (Intel Xeon).", "Together these used 12 vCPU-hours."]}}